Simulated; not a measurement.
{"formula": "MgSnAs2", "space_group": "I-42d", "property": "point defect", "of": {"defect": "Mg on Sn's site"}, "method": {"name": "DD-RSH-CAM supercell at one k-point, with the atoms held where r²SCAN+rVV10 left them after a search in PBEsol, and corrected for its size", "program": "VASP 6.6.1, with our DFT code for the band gap and the permittivities, and pydefect 0.10.1 for the correction", "known_error": "This sort of defect wasn't checked systematically, but donors' levels deeper than 0.1 eV were 0.4 eV from measured ones on average, and anion vacancies' 0.2 eV."}, "notes": ["Charges from +2 to −2 were calculated, in a supercell of 48 atoms whose images lie 11.3 Å apart. There, at one mean-value k-point, away from Γ, VASP relaxed 13 defect structures with PBEsol, and then, with r²SCAN+rVV10, the best at each charge that the defect held. A relaxation stops, often at its first step in the second functional, once it is predicted to gain under 4 meV more in the first or 8 meV in the second, and that gain is counted. One that runs out of steps may have up to 50 meV left. The size correction (after Kumagai and Oba) uses a static permittivity of 11.7 to 12.5 by axis.", "Only the nearest neighbours are listed, so longer bonds may be left out."], "caution": "Some of these results are doubtful; see the notes after them.", "structure": {"cell": {"a": 6.072, "c": 11.871}, "sites": [["Mg", "4a", 0, 0, 0], ["Sn", "4b", 0, 0, 0.5], ["As", "8d", 0.2499, 0.25, 0.125]], "relaxed_in": "r²SCAN+rVV10", "starting_structure": "a calculated one from the Materials Project"}, "values": {"host_band_gap_eV": 1.46, "stable_charges": [0, -1, -2], "transition_levels": [{"charges": "0/-1", "above_valence_band_eV": null, "below_conduction_band_eV": null}, {"charges": "-1/-2", "above_valence_band_eV": null, "below_conduction_band_eV": null}]}, "ground_state": {"method": "r²SCAN+rVV10", "program": "our DFT code", "energy_above_hull_meV_per_atom": 0, "magnetic_order": "none"}, "notes_on_the_results": {"notes": ["VASP then ran DD-RSH-CAM on three of the defect's structures and on the perfect cell, with the atoms held. Those are the states that were stable in r²SCAN or might become so, and the hybrid hasn't tested any other charge. The valence-band top is the perfect cell's highest level, moved by r²SCAN's step from its k-point to the true top, and the gap of 1.5 eV is DD-RSH-CAM's by our DFT code. These values leave out spin–orbit coupling, which narrows the ground state's gap by 0.07 eV. DD-RSH-CAM's share of exact exchange falls from 100% at short range to 10% at long range, which is the inverse of the crystal's electronic permittivity, and is half way between at 0.4 Å.", "A carrier is widely spread in the hybrid. In so small a cell its exchange with itself and the size correction then make its level too deep, so that isn't settled. In our tests such acceptors came out 0.15 to 0.35 eV deeper than measured.", "As the Fermi level rises through the gap, the defect's charge goes from 0 to −1, then −2. (0/−1) isn't settled, and came out 0.22 eV above the valence-band top and 1.25 eV below the conduction-band bottom. (−1/−2) isn't settled, and came out 0.62 eV above the valence-band top and 0.84 eV below the conduction-band bottom. No positive state was found to be stable in the gap.", "Counting from the valence-band top, the study from r²SCAN+rVV10's energies, in HSE06's gap of 1.3 eV, has (0/−1) at 0.06 eV; (−1/−2) at 0.40 eV. That puts (0/−1) 1.24 eV and (−1/−2) 0.90 eV below HSE06's conduction-band bottom.", "At a charge of −2, it has 4 As at 2.57 Å, where Sn had 4 As at 2.61 Å. At a charge of −1, with one unpaired electron and 40% of the atoms' spin on two As, it has 4 As at 2.55 to 2.62 Å, where Sn had 4 As at 2.61 Å. At a charge of 0, it has 4 As at 2.55 to 2.65 Å, where Sn had 4 As at 2.61 Å.", "At a charge of 0 and −1 a carrier has a wide orbital, which in so small a cell gains up to 0.18 eV too much by exchange with itself, so it may be bound that much less.", "The remaining notes are on the crystal's structure and ground state.", "At its size, the gap in r²SCAN+rVV10 is typically 20 to 40% too narrow, by our tests, and can be under half the real one."]}, "run_times": {"this_property": ["Our DFT code, r²SCAN DFPT permittivity and Born charges with their ground state (8 atoms, 5×5×5 k-mesh, 9×9×9 k-mesh for the density and further k-points of its own for the field's response): 2.4 min on 4 vCPUs (Intel Xeon 6975P-C).", "Our DFT code, RPA@r²SCAN dielectric matrix at one q-point with its ground state (8 atoms, 4 k-points, 913 empty bands, 150 eV screening cutoff): 28 s on 16 vCPUs (Intel Xeon).", "Our DFT code, DD-RSH-CAM single point (8 atoms, 75 k-points): 52 s on 16 vCPUs (Intel Xeon).", "Our DFT code, DD-RSH-CAM's screened stand-in single point with band energies (8 atoms, 75 k-points, bands at 2 k-points): 77 s on 16 vCPUs (AMD EPYC).", "Our DFT code, r²SCAN single point, 2 runs (8 atoms): 5 s (75 k-points) and 12 s (200 k-points) on 4 vCPUs.", "Our DFT code, r²SCAN single point with band energies, 3 runs (8 atoms): from 8 s (5×5×5 k-mesh, bands at 4 k-points) to 23 s (75 k-points, bands at 49 k-points) on 4 vCPUs, summing to 48 s.", "Our DFT code, HSE06 single point with band energies (8 atoms, 75 k-points, bands at 2 k-points): 52 s on 16 vCPUs (AMD EPYC).", "Our DFT code, r²SCAN DFPT Γ-point phonons, permittivity and Born charges with their ground state (8 atoms, 5×5×5 k-mesh, 9×9×9 k-mesh for the density and further k-points of its own for the field's response): 73 s on 16 vCPUs (AMD EPYC).", "pydefect, finite-size charge corrections, 14 runs: 2 to 3 s each on 4 vCPUs (AMD EPYC), summing to 34 s.", "Its runs, timed or not, include those on the perfect crystal, and the semilocal search for the defect's structures."]}}